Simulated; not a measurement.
{"formula": "Ca2Au3", "space_group": "P4/mbm", "property": "Bader charges", "method": {"name": "r²SCAN, with Bader's analysis of the density", "program": "our DFT code", "known_error": "In our tests on over 100 crystals, our DFT code's and VASP's mean charges of an element differed by 0.01 e in the median, and by about 0.3 e at most, in perchlorates, where our DFT code's match a calculation with all the electrons."}, "notes": ["Sites are numbered by element in the order of the structure's list, and are given only where an element's atoms differ by 0.05 e or more.", "A Bader charge is not an oxidation state: in a salt it's usually smaller, and in an alloy it also counts how the atoms share the space.", "Our own script averages the atoms' charges, and gives any maximum of the density on a bond between two like atoms of a non-metal or metalloid to those atoms.", "Electrons between the atoms, as in an electride, count as an atom's unless the density has a maximum there.", "The values leave out spin–orbit coupling."], "values": {"mean_charges_e": {"Ca": 1.44, "Au": -0.96}, "charges_of_unlike_sites_e": {"Au1": -0.76, "Au2": -1.06}, "mean_basin_volumes_Å3": {"Ca": 13.5, "Au": 29.6}}, "structure": {"cell": {"a": 7.676, "c": 3.938}, "sites": [["Ca", "4g", 0.1743, 0.6743, 0], ["Au", "2b", 0, 0, 0.5], ["Au", "4h", 0.3715, 0.8715, 0.5]], "relaxed_in": "r²SCAN", "starting_structure": "a calculated one from the Open Quantum Materials Database"}, "ground_state": {"method": "r²SCAN", "program": "our DFT code", "energy_above_hull_meV_per_atom": 30, "magnetic_order": "none"}, "notes_on_the_results": {"notes": ["The remaining notes are on the crystal's structure and ground state.", "Another structure of this formula, one from Alexandria in space group Immm, lies 18 meV per atom below the crystal."]}, "run_times": {"this_property": ["Our DFT code, r²SCAN single point with Bader charges (10 atoms, 400 k-points): 51 s on 4 vCPUs (Intel Xeon)."]}}